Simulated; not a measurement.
{"formula": "ScIr", "space_group": "Pm-3m", "property": "the formation energy and the cohesive energy", "method": {"name": "the RPA on formation and cohesion, starting from the crystal as relaxed in r²SCAN", "program": "VASP 6.6.1", "as_run": ["VASP calculated the energy by the RPA, with exact exchange, on r²SCAN's orbitals, for the structure that r²SCAN relaxed, and moved no atom."], "by_quantity": ["formation energy, cohesive energy: RPA"], "in_general": "Exact exchange plus correlation in the random-phase approximation (RPA), on r²SCAN's orbitals, for the relaxed crystal, its elements and most free atoms, without vibrations. It takes metals and magnets. In our tests it missed 41 measured formation enthalpies by 0.05 eV per atom on average, and r²SCAN by 0.07. Twelve light insulators' cohesive energies were 0.1 to 0.4 eV per atom below the measurements in Goldzak et al. (2022). VASP gives the exchange and correlation energies. In a second check, our DFT code repeats them for the crystal and most elements, but no free atom. Our own scripts combine and extrapolate runs with several cutoffs, k-meshes, boxes and frozen cores.", "caveats": ["The error is judged from the changes with the k-mesh and from tests against a second program. The cohesive energy's error also has an allowance for the free atoms, which is largest, and partly a guess, for an open d shell. Both errors leave out the RPA's own error.", "The RPA's orbitals, r²SCAN's and not PBEsol's, were chosen here partly because they matched measured energies and volumes slightly better, in tests that may have included this crystal."]}, "notes": ["VASP calculated the energy by the RPA, with exact exchange, on r²SCAN's orbitals, for the structure that r²SCAN relaxed, and moved no atom.", "The error is judged from the changes with the k-mesh and from tests against a second program. The cohesive energy's error also has an allowance for the free atoms, which is largest, and partly a guess, for an open d shell. Both errors leave out the RPA's own error. Between two forms of one formula the elements cancel, which usually leaves an error of 0.01 to 0.025 eV per atom. The calculations went as far as 216 k-points for ScIr."], "values": {"formation_energy_by_the_RPA_in_eV_per_atom": -1.08, "cohesive_energy_by_the_RPA_in_eV_per_atom": 6.67}, "structure": {"cell": {"a": 3.212}, "sites": [["Sc", "1a", 0, 0, 0], ["Ir", "1b", 0.5, 0.5, 0.5]], "relaxed_in": "r²SCAN", "starting_structure": "a measured one from the Crystallography Open Database"}, "notes_on_the_results": {"notes": ["Formation energy by the RPA: −1.08 ± 0.03 eV per atom, from hcp Sc (space group P6_3/mmc) and fcc Ir (space group Fm-3m), whose energies were found beforehand. Solid Sc and Ir are as r²SCAN+rVV10 relaxed them.", "r²SCAN itself gives a formation energy of −1.122 eV per atom. From the RPA's forms of the elements, without the false moments that it gives metallic Sc, it would give about −1.14.", "Cohesive energy by the RPA: 6.67 ± 0.19 eV per atom, from free atoms, without zero-point motion. For comparison, it gives 3.9 ± 0.3 for hcp Sc and 7.2 ± 0.3 for fcc Ir, in eV per atom.", "r²SCAN itself gives a cohesive energy of 6.70 eV per atom. All of these leave out spin–orbit coupling, which lowers a free atom of Ir, whose shell is open. That alone would make a measured cohesive energy lower, by up to about 0.38 eV per atom."], "on_the_method": {"uncertainty_of_the_calculation": {"formation energy": "0.03 eV per atom", "cohesive energy": "0.19 eV per atom"}}}, "run_times": {"this_calculation": ["Choice of k-meshes: 1 s on 4 vCPUs (AMD EPYC).", "VASP, r²SCAN ground state (2 atoms, 18×18×18 k-mesh): 32 s on 16 vCPUs (Intel Xeon).", "VASP, RPA@r²SCAN total energy with its ground state (2 atoms, 4×4×4 k-mesh, 460 eV cutoff, all bands, 307 eV response cutoff): 5.7 min on 16 vCPUs (Intel Xeon).", "VASP, RPA@r²SCAN total energy at reduced cutoffs with its ground state, 3 runs (2 atoms, 380 eV cutoff, bands to 215 eV, 147 eV response cutoff): from 41 s (4×4×4 k-mesh) to 2.2 min (6×6×6 k-mesh) on 16 vCPUs (Intel Xeon), summing to 4.2 min.", "Together these used 2.8 vCPU-hours."]}}